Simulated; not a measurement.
{"formula": "La4YSe7", "space_group": "Cm", "property": "plasma frequency and Fermi velocity", "method": {"name": "r²SCAN+rVV10", "program": "The DFT code and BoltzTraP2 26.3.1", "known_error": "In our tests on 28 metals, its plasma frequencies missed the measured ones by 13% in the median and were mostly too high, most of all in the magnets Fe and FeSn, at 1.7 and 2.6 times the measured."}, "notes": ["BoltzTraP2 interpolated the bands from 482 irreducible k-points. The sums over the Fermi surface are at 300 K, without spin–orbit coupling. The plasma frequency is Drude's, unscreened. All electrons are taken to have one mean free path λ, which isn't calculated. Correlations that make electrons heavier are left out."], "values": {"plasma_frequency_eV": 1.83, "rms_fermi_velocity_1e5_m_per_s": 4.97, "resistivity_times_mean_free_path_1e-16_ohm_m2": 74.3, "lowest_plasma_frequency_eV": 0.88, "highest_plasma_frequency_eV": 2.72, "resistivity_times_mean_free_path_along_best_axis_1e-16_ohm_m2": 34.9, "resistivity_times_mean_free_path_along_worst_axis_1e-16_ohm_m2": 275}, "structure": {"cell": {"a": 13.944, "b": 4.15, "c": 12.462, "beta": 105.49}, "sites": [["La", "2a", 0, 0, 0], ["La", "2a", 0.1128, 0, 0.4311], ["La", "2a", 0.3036, 0, 0.1973], ["La", "2a", 0.6983, 0, 0.8089], ["Y", "2a", 0.8866, 0, 0.5796], ["Se", "2a", 0.0379, 0, 0.7795], ["Se", "2a", 0.2708, 0, 0.6519], ["Se", "2a", 0.3385, 0, 0.9519], ["Se", "2a", 0.4928, 0, 0.506], ["Se", "2a", 0.6611, 0, 0.0544], ["Se", "2a", 0.743, 0, 0.3613], ["Se", "2a", 0.9613, 0, 0.2191]], "relaxed_in": "r²SCAN+rVV10", "starting_structure": "a calculated one from the Alexandria database"}, "ground_state": {"method": "r²SCAN+rVV10", "program": "dft", "energy_above_hull_meV_per_atom": 24, "magnetic_order": "none"}, "notes_on_the_results": {"notes": ["The plasma frequency is 2.72 eV along b, 1.36 at 13° from a and 0.88 at 13° from the normal to the ab plane, with a root mean square of 1.83. On their own k-mesh, these sums have 0.15 states per eV and atom at the Fermi level.", "The resistivity times λ is 34.9 × 10⁻¹⁶ Ω m² along b, 124 at 10° from a and 275 at 10° from the normal to the ab plane, with a harmonic mean of 74.3.", "The remaining notes are on the crystal's structure and ground state.", "The ground state's Fermi level lies about 0.9 eV above a gap of about 1.1 eV, with 1 electron between them for every 12 atoms."]}, "run_times": {"this_property": ["r²SCAN+rVV10 single point with band energies, 5 runs (12 atoms, 150 k-points): from 27 s (bands at 64 k-points) to 99 s (bands at 482 k-points) on 16 vCPUs (AMD EPYC), summing to 5.3 min.", "BoltzTraP2, band interpolation and Boltzmann transport, 3 runs (12 atoms, 3 bands): from 2 s (64 irreducible k-points) to 2 s (482 irreducible k-points) on 4 vCPUs (AMD EPYC), summing to 6 s.", "Together these used 85 vCPU-minutes."]}}